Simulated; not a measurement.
{"formula": "ErNi2Ge2", "space_group": "I4/mmm", "property": "phonon-limited electrical resistivity", "method": {"name": "Harmonic phonons and their coupling to the electrons by linear response in r²SCAN, without spin–orbit coupling, and then the Boltzmann equation, whose result our own script scales to the converged plasma energy", "program": "our DFT code", "known_error": "In our tests it gave 0.35 to 1.6 times the measured resistivities of 37 compounds, and typically 0.85 times, but no crystal in those tests has 4f moments."}, "notes": ["The mesh of phonons stands for a supercell 11 Å wide. The electrons' smearing of 0.4 eV, with which the phonons were calculated, can hide a weak charge-density wave. For the sums over the Fermi surface, the phonons and their coupling were interpolated onto a much denser mesh.", "The resistivity that is given without an axis is the inverse of the conductivity's mean over directions, the mean free path is a mean too, and the plasma energy a root mean square.", "Spin fluctuations are left out, and if they are strong here they would add to the resistivity. The 4f moments of Er, which would scatter the carriers too, are left out.", "In our tests on 20 superconductors, λ in r²SCAN was typically 1.5 times the value inferred from experiment.", "The remaining notes are on the crystal's structure and ground state.", "Er is calculated as trivalent, with its 4f electrons held in the core, so their moment and levels are left out. Its PAW file is pslibrary's, regenerated with an added f projector that was set by agreement with VASP."], "caution": "Some of these results are doubtful; see the notes after them.", "structure": {"cell": {"a": 4.018, "c": 9.67}, "sites": [["Er", "2a", 0, 0, 0], ["Ni", "4d", 0, 0.5, 0.25], ["Ge", "4e", 0, 0, 0.3715]], "relaxed_in": "r²SCAN", "starting_structure": "a calculated one from the Materials Project"}, "values": {"resistivity_300K_microohm_cm": 23, "resistivity_by_axis_300K_microohm_cm": {"a": 30, "c": 16}, "resistivity_rise_300K_percent_per_K": 0.35, "resistivity_77K_microohm_cm": 4.3, "resistivity_of_8nm_wire_along_best_of_three_axes_300K_microohm_cm": 23, "current_weighted_mean_free_path_300K_nm": 5.7, "drude_lifetime_300K_fs": 8.6, "electronic_thermal_conductivity_by_wiedemann_franz_300K_W_per_m_K": 32, "plasma_energy_eV": 5.0, "plasma_energy_by_axis_eV": {"a": 4.5, "c": 5.8}, "root_mean_square_fermi_speed_1e6_m_per_s": 0.51, "states_of_both_spins_at_fermi_level_per_eV_per_atom": 0.57, "electron_phonon_coupling_lambda": 0.47, "transport_electron_phonon_coupling": 0.5, "phonon_energy_below_which_half_of_the_transport_coupling_lies_meV": 11, "phonon_energy_below_which_half_of_the_resistivity_at_77K_lies_meV": 9.7}, "ground_state": {"method": "r²SCAN", "program": "our DFT code", "energy_above_hull_meV_per_atom": 0, "magnetic_order_without_4f_moments": "none"}, "notes_on_the_results": {"notes": ["In μΩ cm, the resistivity is 1207 times the transport coupling, λ_tr, over the square of the plasma energy in eV, times 0.97 for how fully 300 K excites the phonons, and times 0.96 for the rest: the current favours the states that scatter least, and the bands change within kT of the Fermi level. The rise with temperature and the value at 77 K are by Ziman's formula, which at 77 K lay 10 to 80% above the full Boltzmann equation in our tests.", "The wire is a square one along c, the best of three directions at right angles, whose walls scatter every electron diffusely. Wires in other directions may differ: in our two tests on cubic metals, they gave up to 7% more in NiAl, and about twice as much in ReO₃.", "The mean free path isn't scaled to the converged plasma energy, and its convergence with the mesh for the Fermi surface wasn't checked. With an eighth of the points on the mesh for the Fermi surface, the resistivity comes out within 1%, and the wire's differs by under 1%. The full mesh's density of states is within 3% of the converged one. The phonons' own mesh wasn't refined. At q = (0.5, 0, 0.5) in the reciprocal axes of the cell that is given, where a distortion would double the primitive cell, the phonons are merely interpolated, so an instability there could be missed."]}, "run_times": {"this_property": ["Our DFT code, r²SCAN single point, 2 runs (5 atoms): 9 s (128 k-points) and 10 s (1,125 k-points) on 4 vCPUs (Intel Xeon).", "Our DFT code, r²SCAN relaxation (5 atoms, 512 k-points, 2 steps): 9 s on 4 vCPUs (Intel Xeon).", "Our DFT code, r²SCAN DFPT electron–phonon coupling with its ground state, Boltzmann resistivity and Eliashberg equations (5 atoms, 432 k-points, 16-point q-mesh, 8,192-point fine k- and q-mesh): 97 min on 16 vCPUs (Intel Xeon).", "Together these used 26 vCPU-hours."]}}